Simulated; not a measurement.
{"material": "amorphous Zr₈₅Hf₁₅ oxide", "nominal_atomic_percent": {"Hf": 5.0, "O": 66.67, "Zr": 28.33}, "how_its_cells_were_made": "The learned potential PET-MAD-S 1.6 cooled 6 melts of about 99 atoms (starting temperature 3600 to 4000 K) at 78 to 240 K/ps, with its pressure corrected to DFT's, to 45% of their starting temperature, and then to 300 K in a few ps. VASP, in r²SCAN+rVV10 without spin, then relaxed each glass's atoms and volume at 0 K. Springs kept the hot anions from pairing. So fast a quench leaves more disorder than a real glass has, and the composition may really crystallise or unmix.", "cell": "Number 1 of 6. One cell's values scatter about the glass's.", "atoms_in_the_cell": {"Hf": 5, "O": 66, "Zr": 28}, "structure": {"method": "A learned potential's quench, last relaxed in r²SCAN+rVV10 by our DFT code.", "cubic_cell_side_angstrom": 10.55, "positions_angstrom": {"Hf": [[1.85, 3.59, 0.57], [5.83, 9.38, 1.11], [5.28, 2.77, 5.66], [7.18, 4.7, 3.55], [8.28, 0.44, 6.18]], "O": [[4.2, 6.72, 0.61], [3.69, 7.77, 8.12], [6.99, 7.66, 1.27], [1.03, 4.03, 4.53], [6.06, 2.95, 3.57], [1.78, 6.48, 2.71], [3.2, 10.12, 7.29], [4.18, 1.23, 4.9], [4.3, 7.66, 4.32], [5.41, 0.98, 9.5], [1.9, 5.57, 7.82], [3.98, 9.29, 1.84], [6.77, 0.11, 7.59], [5.46, 0.74, 2.33], [1.33, 7.54, 9.55], [0.47, 3.36, 7.04], [9.31, 7.51, 8.13], [9.21, 4.47, 4.02], [10.55, 3.96, 9.64], [3.35, 9.9, 9.85], [10.3, 8.03, 4.23], [5.48, 5.64, 2.87], [8.54, 2.41, 2.24], [10.07, 10.1, 5.72], [7.18, 6.21, 9.54], [4.06, 4.29, 4.94], [1.71, 5.59, 0.26], [7.12, 4.07, 5.7], [1.02, 0.61, 7.71], [7.89, 8.86, 5.92], [7.67, 4.9, 1.61], [0.11, 3.78, 1.71], [9.38, 8.53, 0.94], [9.0, 10.12, 3.04], [6.42, 9.2, 3.3], [1.21, 8.32, 6.91], [10.17, 5.95, 6.03], [9.27, 1.79, 10.29], [1.23, 9.08, 2.05], [2.45, 9.61, 4.81], [6.75, 0.98, 5.04], [7.19, 3.19, 9.81], [1.05, 1.34, 4.6], [0.71, 10.03, 10.3], [9.09, 2.06, 4.95], [6.15, 8.84, 9.7], [7.44, 0.16, 0.97], [8.73, 4.77, 7.84], [3.53, 2.0, 0.65], [5.08, 5.13, 9.26], [3.02, 3.93, 9.5], [5.03, 9.13, 6.15], [3.19, 2.67, 6.73], [8.7, 9.96, 9.41], [6.06, 6.44, 6.67], [5.63, 3.17, 7.62], [2.94, 0.83, 2.8], [8.77, 1.82, 7.64], [5.26, 3.74, 0.99], [0.41, 0.99, 2.15], [7.63, 6.69, 4.1], [9.75, 6.53, 2.36], [2.35, 6.26, 5.23], [1.36, 1.82, 10.26], [2.9, 4.01, 2.36], [9.65, 6.27, 10.37]], "Zr": [[9.82, 8.12, 6.25], [7.47, 1.1, 9.27], [3.56, 5.8, 3.47], [8.24, 7.92, 9.84], [9.6, 0.03, 0.83], [4.83, 2.98, 9.72], [7.31, 1.05, 3.07], [1.75, 9.36, 8.68], [10.41, 2.62, 3.4], [10.5, 5.8, 8.59], [8.42, 8.07, 2.78], [5.01, 9.75, 8.27], [3.12, 8.04, 6.14], [3.19, 6.13, 9.47], [5.92, 5.72, 0.64], [2.37, 0.19, 0.92], [6.69, 4.99, 7.9], [2.17, 4.36, 6.22], [2.33, 0.97, 6.09], [9.22, 3.87, 6.06], [0.68, 7.23, 1.04], [0.25, 5.95, 3.99], [4.26, 2.5, 2.49], [0.6, 10.02, 3.75], [0.11, 2.09, 8.69], [8.92, 3.76, 0.5], [6.28, 7.79, 5.26], [4.28, 9.98, 3.73]]}}, "density": {"method": "The volume that VASP's r²SCAN+rVV10 gave after the learned potential's quench.", "known_error": "It was 4% from the measured density (root mean square) in 45 oxide glasses and dense films.", "g_per_cm3": 6.37}, "thermal_conductivity": {"method": "Calculated by the harmonic theory of Allen and Feldman, in r²SCAN+rVV10 without spin, by our plane-wave PAW DFT code. That relaxed the cell's atoms again at its volume, to 0.003 eV/Å, and found its force constants by perturbation theory, at 500 eV and Γ. They were interpolated to 4×4×4 wavevectors, with the long-ranged forces of the Born charges. A mode's diffusivity sums its couplings to the others by the heat flux, and we gave that sum's delta function a Gaussian's standard deviation of 1.2 meV, which is four spacings of the lower half of the modes. The modes have Bose–Einstein statistics, and the structure is frozen at every temperature. Anharmonicity, the long free paths of sound waves, any electrons' heat and a film's interfaces are left out.", "known_error": "It usually reads low, and it failed its check on films. For about 55 bulk oxide glasses at room temperature, it gave a median 0.8 of the measured value, and 0.65 to 1.1 for eight in ten. About a quarter of those were measured as diffusivities, which we multiplied by our own heat capacities. For 19 oxide and nitride films the median was 0.8 too, but that range was 0.5 to 1.6, and it predicted the changes between one laboratory's films no better than assuming none. In–Zn and In–Ga–Zn oxides read 0.45 to 0.75, and no oxide of Hf or Zr could be checked. Other temperatures are nearly unchecked, and the cold values can be much lower still, as Si₃N₄'s was at 100 K.", "at_300_k_w_per_m_k": 1.06, "along_x_y_and_z_at_300_k_w_per_m_k": [1.07, 0.991, 1.11], "by_temperature_w_per_m_k": {"100 K": 0.497, "150 K": 0.717, "200 K": 0.875, "250 K": 0.984, "300 K": 1.06, "400 K": 1.15, "500 K": 1.2, "600 K": 1.23}}, "dielectric_response": {"method": "Perturbation theory in r²SCAN+rVV10 by our DFT code, on a shifted 2×2×2 mesh, with the ions' part from the harmonic modes at Γ. One soft mode can dominate that part in a cell.", "known_error": "These weren't themselves checked against measurements. In 356 oxide cells both constants were a median 2% above those of a method in VASP, whose static constant erred by about 25% against measured oxides. That one was 1.6 to 1.8 times too high for five of nine films with much La or Zr, and only 0.4 to 0.6 of the four highest measured constants, those of Nb₂O₅, SrTa₂O₆, LaLuO₃ and a bismuth borate.", "electronic_dielectric_constant": 4.9, "static_dielectric_constant": 24.8, "mean_born_charges_e": {"Hf": 5.06, "O": -2.6, "Zr": 5.23}}, "notes_on_the_results": {"remarks": ["1 of the 6 melts showed Bragg peaks at first, and ended amorphous only when cooled again, faster."]}, "run_times": ["r²SCAN+rVV10 relaxation, perturbation theory with a field and Allen–Feldman sums in our DFT code (99 atoms): 545 s on 16 vCPUs (AMD EPYC)."]}